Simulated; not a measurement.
{"formula": "Sr6As3N", "space_group": "P2_1/c", "property": "band gap under pressure", "method": {"name": "r²SCAN+rVV10, from cells of slightly less and more volume with the shape and atoms relaxed, at 0 K", "program": "dft", "known_error": "In our tests of r²SCAN on nine mostly stiff crystals without moments, the gap's dE/d ln V was on average 1.0 eV from the measured one and its dE/dP 7 meV per GPa, though a soft crystal's error per GPa can be many times that."}, "caution": "The crystal's structure or ground state is in some doubt; see the notes after the results.", "values": {"gap_slope_with_pressure_meV_per_GPa": 36.6, "gap_slope_with_log_volume_eV": -1.55, "least_direct_gap_slope_with_log_volume_eV": -2.04, "hydrostatic_bulk_modulus_GPa": 42.3}, "structure": {"cell": {"a": 7.351, "b": 7.825, "c": 12.866, "beta": 124.93}, "sites": [["Sr", "4e", 0.1516, 0.1761, 0.4422], ["Sr", "4e", 0.2633, 0.7091, 0.4349], ["Sr", "4e", 0.389, 0.0546, 0.2685], ["As", "2a", 0, 0, 0], ["As", "4e", 0.2268, 0.0718, 0.7487], ["N", "2d", 0.5, 0, 0.5]], "relaxed_in": "r²SCAN+rVV10", "starting_structure": "a calculated one from the Alexandria database"}, "ground_state": {"method": "r²SCAN+rVV10", "program": "dft", "energy_above_hull_meV_per_atom": 64, "band_gap_eV": 1.06, "magnetic_order": "none"}, "notes_on_the_results": {"notes": ["With 2% less and more volume (steps of 0.02 in ln V), and the shape and atoms relaxed, the pressure changes by +0.88 and −0.81 GPa, which is a bulk modulus of 42.3 GPa. Each 1% of volume changes a by 0.36%, b by 0.24% and c by 0.41%, and the angles too.", "The r²SCAN+rVV10 gap changes by +29 meV when squeezed and by −33 meV when stretched, so dE/d ln V is −1.55 eV and dE/dP is 36.6 meV per GPa.", "The least direct gap changes by +39 meV when squeezed and by −42 meV when stretched, so its dE/d ln V is −2.04 eV and its dE/dP is 48.2 meV per GPa.", "The remaining notes are on the crystal's structure and ground state.", "At its size, the gap in r²SCAN+rVV10 is typically 20 to 40% too narrow, by our tests, and can be under half the real one."]}, "run_times": {"this_property": ["r²SCAN+rVV10 relaxation in a fixed cell, 9 runs (20 atoms, 72 k-points): from 17 s (1 step) to 53 s (3 steps) on 16 vCPUs, summing to 5.1 min.", "r²SCAN+rVV10 single point with band energies, 3 runs (20 atoms, bands at 38 k-points): from 9 s (18 k-points) to 20 s (24 k-points) on 16 vCPUs, summing to 42 s.", "Together these used 93 vCPU-minutes."]}}